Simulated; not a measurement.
{"formula": "RbPrHP3O10", "space_group": "P-1", "property": "refractive index and optical absorption", "method": {"name": "r²SCAN by independent particles, moved to HSE06's gap, without excitons, local fields, phonons or spin–orbit coupling", "program": "our DFT code"}, "notes": ["The 4f electrons of Pr are held in the core, so every transition from or to them is missing, and the real crystal can absorb light below these onsets.", "The onsets share the error of HSE06's gap. In our tests on 19 crystals other than halides to which it gave over 6 eV, HSE06 missed the measured gap, mostly an edge of absorption, by 0.65 eV on average, and was usually too narrow.", "The remaining notes are on the crystal's structure and ground state.", "Pr is calculated as trivalent, with its 4f electrons held in the core, so their moment and levels are left out. Its PAW file is pslibrary's, regenerated with an added f projector that was set by agreement with VASP.", "Pr's filled 4f level can really lie above the anions' bands, and narrow the gap greatly.", "The gap in r²SCAN is usually too narrow, unless a real 4f level lies inside it."], "caution": "The crystal's structure or ground state is in some doubt; see the notes after the results.", "structure": {"cell": {"a": 7.102, "b": 7.826, "c": 8.687, "alpha": 74.23, "beta": 74.45, "gamma": 82.9}, "sites": [["Rb", "2i", 0.2042, 0.2102, 0.0268], ["Pr", "2i", 0.2281, 0.133, 0.5097], ["H", "2i", 0.3115, 0.6979, 0.0765], ["P", "2i", 0.1478, 0.5436, 0.6388], ["P", "2i", 0.3213, 0.8051, 0.3443], ["P", "2i", 0.3312, 0.7329, 0.8135], ["O", "2i", 0.0374, 0.3441, 0.3339], ["O", "2i", 0.1319, 0.9234, 0.3716], ["O", "2i", 0.1369, 0.3465, 0.676], ["O", "2i", 0.2021, 0.8947, 0.7621], ["O", "2i", 0.27, 0.6037, 0.4515], ["O", "2i", 0.2869, 0.573, 0.7449], ["O", "2i", 0.2596, 0.6453, 1.0022], ["O", "2i", 0.4039, 0.794, 0.1699], ["O", "2i", 0.4576, 0.8662, 0.4257], ["O", "2i", 0.4523, 0.2461, 0.2403]], "relaxed_in": "r²SCAN", "starting_structure": "a calculated one from the Materials Project"}, "values": {"refractive_index_at_long_wavelengths": 1.6, "electronic_permittivity": 2.56, "refractive_index_at_589_nm": 1.61, "refractive_index_at_589_nm_by_polarisation": {"at 53° from b": 1.6, "at 23° from a": 1.61, "at 37° from b": 1.62}, "birefringence_at_long_wavelengths": 0.022, "birefringence_at_589_nm": 0.022, "abbe_number": 75, "onset_of_direct_absorption_at_1_per_μm_eV": 7.84, "onset_above_band_gap_eV": 0.49, "onset_of_direct_absorption_at_10_per_μm_eV": 8.32, "direct_absorption_at_589_nm_per_μm": 0, "efficiency_of_an_ideal_solar_cell_0.5_μm_thick_by_direct_absorption_percent": 0.0}, "ground_state": {"method": "r²SCAN", "program": "our DFT code", "energy_above_hull_meV_per_atom": 0, "magnetic_order_without_4f_moments": "none"}, "notes_on_the_results": {"notes": ["Every transition is moved up by 1.10 eV, which makes the least direct gap 7.41 eV, as in HSE06. The band gap in HSE06 is 7.35 eV, and without phonons nothing is absorbed between the two.", "The transition across r²SCAN's least direct gap, at Γ, is forbidden or nearly so: its Kane energy 2|p|²/m is under 0.01 eV. The first transition at that point whose mean Kane energy is 1 eV or more lies 1.27 eV higher.", "Direct absorption that is under 1 per μm, but can still matter in a thick piece, begins at the least direct gap of 7.41 eV.", "Some polarisation reaches 1 per μm at 7.80 eV, and at 7.90 eV all of them do, a spread of 0.10 eV. The first polarisation lies at 52° from a and the last at 30° from b, 80° apart.", "Up to 14 eV, the mean ε₂, smoothed, has a peak of 3.1 at 11.6 eV.", "The remaining notes are on the crystal's structure and ground state.", "Learned potentials relaxed some other structures of this formula and put them higher, and DFT didn't calculate them, so one may still be lower."], "on_the_method": {"known_error": "We have no test with 4f electrons held in the core, and in our tests on 54 other crystals with direct gaps over 1.2 eV, it missed the refractive index measured below the gap by 3% on average."}}, "run_times": {"this_property": ["Our DFT code, HSE06 single point with band energies (32 atoms, 18 k-points, bands at 7 k-points): 6.0 min on 16 vCPUs (AMD EPYC).", "Our DFT code, r²SCAN single point with independent-particle optics, 2 runs (32 atoms, 48 k-points): 24 s (1 k-point for the optics, 76 empty bands) and 6.8 min (112 empty bands) on 16 vCPUs (AMD EPYC).", "Together these used 3.5 vCPU-hours."]}}